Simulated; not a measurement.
{"formula": "ZnGeP2", "space_group": "I-42d", "property": "the gap in a hybrid whose exact exchange follows the crystal's screening at every distance", "method": {"name": "a range-separated dielectric-dependent hybrid, starting from the crystal as relaxed in r²SCAN", "program": "dft", "run_in": "DD-RSH-CAM with spin–orbit coupling", "in_general": "DD-RSH-CAM (Chen et al., 2018, Phys. Rev. Materials 2, 073803) has full exact exchange at short range, and at long range a share 1/ε∞, by r²SCAN. Elements beyond Ni bring spin–orbit coupling, except beside some lanthanides. Zero-point motion is omitted. On 37 semiconductors without O or Cu, at measured cells, its mean error was 0.16 eV, and plain HSE06's 0.22. Many oxides' gaps are 0.5 to 1 eV too wide. The DFT code gives the permittivity, the screening and the levels. Our own scripts fit the range, and find the band edges, taking levels between the k-mesh's points from a like hybrid of shorter range."}, "notes": ["The DFT code calculated the crystal as relaxed in r²SCAN, with no atom moved, and made its orbitals self-consistent in the dielectric-dependent hybrid DD-RSH-CAM. Here its share of exact exchange falls from 100% at short range to 9.5% at long range, and the rest is PBE's. The share is half way down when two electrons are 0.38 Å apart."], "structure": {"cell": {"a": 5.447, "c": 10.73}, "sites": [["Zn", "4a", 0, 0, 0], ["Ge", "4b", 0, 0, 0.5], ["P", "8d", 0.2542, 0.25, 0.125]], "relaxed_in": "r²SCAN", "starting_structure": "a measured one from the Crystallography Open Database"}, "values": {"band_gap_by_DD-RSH-CAM_in_eV": 1.89, "excess_of_the_least_direct_gap_over_the_band_gap_by_DD-RSH-CAM_in_eV": 0.12, "electronic_permittivity_by_r²SCAN": 10.57, "inverse_range_of_the_screening_in_Å⁻¹": 1.25}, "notes_on_the_results": {"notes": ["The share at long range is the inverse of the electronic permittivity, which by perturbation theory in r²SCAN is 10.6, the mean of the principal values 10.5, 10.5 and 10.7.", "The inverse range, μ = 1.25 Å⁻¹, is fitted to the screening, as calculated at 662 wavevectors in the random-phase approximation on r²SCAN's bands.", "Band gap in DD-RSH-CAM, with spin–orbit coupling: 1.89 eV, indirect, from Γ to a point near k = (0.14, 0, 1). The least direct gap is 2.02 eV, at Γ. Without the coupling the band gap is 1.91 eV. Here k is in the reciprocal axes of the conventional cell."]}, "run_times": {"this_calculation": ["r²SCAN DFPT permittivity and Born charges with their ground state (8 atoms, 5×5×5 k-mesh, 6×6×6 k-mesh for the field's response in a reduced basis): 2.5 min on 16 vCPUs (Intel Xeon).", "RPA@r²SCAN dielectric matrix at one q-point with its ground state (8 atoms, 4 k-points, 664 empty bands, 150 eV screening cutoff): 39 s on 16 vCPUs (Intel Xeon).", "DD-RSH-CAM single point (8 atoms, 5×5×5 k-mesh): 64 s on 16 vCPUs (Intel Xeon).", "DD-RSH-CAM's screened stand-in single point with band energies (8 atoms, 5×5×5 k-mesh, bands at 4 k-points): 74 s on 16 vCPUs (Intel Xeon).", "r²SCAN+SOC single point with band energies (8 atoms, 36 k-points, with a search for the band edges over many further k-points): 1.7 min on 16 vCPUs (Intel Xeon).", "DD-RSH-CAM+SOC single point (8 atoms, 5×5×5 k-mesh): 11 min on 16 vCPUs (Intel Xeon).", "DD-RSH-CAM's screened stand-in+SOC single point with band energies (8 atoms, 5×5×5 k-mesh, bands at 1 k-point): 5.9 min on 16 vCPUs (Intel Xeon).", "Together these used 6.3 vCPU-hours."]}}